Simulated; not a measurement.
{"formula": "CuSnP2", "space_group": "I-42d", "property": "optical response and colour of a metal", "method": {"name": "r²SCAN", "program": "dft", "known_error": "In our tests on 21 metals, its reflectance near 633 nm missed the measured one by 4 percentage points in the median, but by 19 to 28 in copper, TiN and AuAl₂, and in an earlier test by 38 in VN."}, "notes": ["The spectrum is that of independent particles, without local fields or spin–orbit coupling. The free electrons' damping isn't calculated, but taken as 0.1 eV. The transitions between bands are smeared by 0.1 eV, and their lifetimes, which would smooth peaks and dips, are left out.", "A reflectance is a flat surface's at normal incidence, and the colour is that of its mirror reflection in daylight. They and ε are means over polarisations. The film is free-standing and has that mean ε, and the sunlight is AM1.5G. The sphere is far smaller than the wavelength, and a value for a range is a mean over photon energy. The dip is the lowest clear local minimum from 390 to 750 nm, and its place is only rough.", "r²SCAN puts the filled d bands of Cu too high, so any transitions from them begin too low, in a true metal by some tenths of an eV.", "The lowest plasmon is taken as the first energy at which ε₁ rises through zero with an ε₂ under 2, or under 5 if that zero is sharp. The strongest peak of energy loss can lie far higher.", "The remaining notes are on the crystal's structure and ground state.", "r²SCAN puts grey tin, the reference for Sn, about 0.1 eV per atom too far below white tin, the metal (against the real difference in Mehl et al., arXiv:2010.07168). So a metal's formation energy can be about 0.1 eV too high for each Sn atom, as our fit to measured intermetallics also finds, with a wide scatter. That changes its energy above the hull only where elemental Sn is a competing phase."], "structure": {"cell": {"a": 5.498, "c": 11.142}, "sites": [["Cu", "4a", 0, 0, 0], ["Sn", "4b", 0, 0, 0.5], ["P", "8d", 0.2068, 0.25, 0.125]], "relaxed_in": "r²SCAN", "starting_structure": "a calculated one from the Alexandria database"}, "values": {"unscreened_plasma_energy_of_free_electrons_eV": 4.4, "least_unscreened_plasma_energy_over_polarisations_eV": 4.29, "polarisation_of_plasmon_and_onset": "none, as they are those of the mean ε", "lowest_plasmon_eV": 1.79, "interband_onset_eV": null, "width_of_clear_window_above_plasmon_eV": 0.0, "reflectance_percent": {"450 nm": 29, "550 nm": 25, "633 nm": 15, "650 nm": 13}, "permittivity_at_633_nm": {"ε1": 3.5, "ε2": 2.5}, "dip_in_reflectance": {"wavelength_nm": 650, "reflectance_percent": 12}, "interband_ε2": {"0.5 eV": 14, "0.75 eV": 23, "1 eV": 13, "1.25 eV": 8.2, "1.5 eV": 4.9, "2 eV": 2.5, "3 eV": 7.9, "5 eV": 12}, "colour_CIELAB": {"L*": 56, "a*": -6, "b*": -9, "C*": 11}, "sunlight_absorbed_by_an_opaque_piece_percent": 53, "daylight_through_a_10_nm_film_percent": 61, "width_of_hyperbolic_range_eV": 0.0, "absorption_of_a_small_sphere_in_water_um2_per_um3": {"400 to 700 nm": 12, "700 to 1350 nm": 19}, "mean_interband_ε2_from_800_to_2500_nm": 13}, "ground_state": {"method": "r²SCAN", "program": "dft", "energy_above_hull_meV_per_atom": 85, "magnetic_order": "none"}, "notes_on_the_results": {"notes": ["The free electrons' plasma energy is 4.40 eV (4.3 across c and 4.6 along c). With the transitions between bands, the lowest plasmon lies at 1.79 eV, where the mean ε₁ rises through zero and ε₂, with the free electrons' part, is 2.8. With such a loss a zero counts only if its width is under a fifth of its energy, and this one's width is 0.29 eV, which depends on the assumed damping. By axis, the lowest plasmons are: 1.78 eV across c and 1.81 eV along c.", "Up to 8 eV, the mean ε₂ of the transitions between bands has local peaks of 23 at 0.8 eV and 13 at 4.0 eV. It is already over 1 at 0.3 eV, the lowest energy that is looked at, so no onset is given. It is over 1 at the plasmon, so no clear window, in which it would stay under 1, opens there.", "At 633 nm, depending on the polarisation, it reflects 15% across c and 13% along c, a contrast of 2 points.", "Between 0.5 and 5 eV, a small sphere of it in water absorbs with its most prominent peak at 1.68 eV, where its cross-section for each volume is 42 μm² per μm³ and ε is −2.6 + 3.1i for the polarisation that absorbs most. The sphere's plasmon needs ε₁ near −3.5 and a small ε₂.", "From 4.82 eV to 5.00 eV, ε₁ is negative for one polarisation and positive for another. But to count as hyperbolic it has to be larger in size than ε₂ in both, and no such range is 0.05 eV wide. Within that stretch it comes nearest at 4.94 eV, where ε is −1.1 + 12i across c and 1.3 + 14i along c."]}, "run_times": {"this_property": ["r²SCAN single point with independent-particle optics (8 atoms, 392 k-points, 196-point k-mesh for the optics, 93 bands, k·p interpolation between the k-points): 40 s on 4 vCPUs (AMD EPYC)."]}}